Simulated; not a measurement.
{"formula": "HfO2", "space_group": "Pca2_1", "property": "point defect", "of": {"defect": "Ru on Hf's site"}, "method": {"name": "HSE06 supercell at one k-point, with the atoms relaxed from where r²SCAN left them after a search in PBEsol, and corrected for its size", "program": "VASP 6.6.1, with our DFT code for the band gap and the permittivities, and pydefect 0.10.1 for the correction", "known_error": "Twelve levels of V to Ni in five semiconductors, none an oxide or halide, lay 0.2 eV too near the valence band on average and up to 0.75; those tests had no relaxation in the hybrid and no 4d or 5d guest. This method failed a later check on impurities of many sorts, though it would have passed without the cases in Ge. It missed 11 of 52 measured levels, and we allowed at most a fifth. With each missed one put at a band edge, it was off by 17% of the gap on average, and a guess of mid-gap by 24%. That leaves out 54 more, which it hadn't settled or hadn't been run for. Of the 33 in hosts other than Ge it missed 2, and was off by 9%, against that guess's 24%."}, "notes": ["Charges from +4 to −4 were calculated, in a supercell of 96 atoms whose images lie 10.5 Å apart. There, at one mean-value k-point, away from Γ, VASP relaxed 95 defect structures with PBEsol, and then, with r²SCAN, the best at each charge that the defect held. A relaxation stops, often at its first step in the second functional, once it is predicted to gain under 4 meV more in the first or 8 meV in the second, and that gain is counted. One that runs out of steps may have up to 50 meV left. The size correction (after Kumagai and Oba) uses a static permittivity of 19 to 24 by axis.", "Each charge's spin was chosen at a k-point that splits degenerate levels, and in PBEsol unless another came close there, so a higher one may be the true one. Only the nearest neighbours are listed, so longer bonds may be left out.", "The remaining notes are on the crystal's structure and ground state.", "The gap in r²SCAN is typically 20 to 30% too narrow, by our tests."], "caution": "Some of these results are doubtful; see the notes after them.", "structure": {"cell": {"a": 5.247, "b": 5.031, "c": 5.06}, "sites": [["Hf", "4a", 0.0325, 0.233, 0], ["O", "4a", 0.133, 0.43, 0.3602], ["O", "4a", 0.2321, 0.9611, 0.7499]], "relaxed_in": "r²SCAN", "starting_structure": "a calculated one from the Materials Project"}, "values": {"host_band_gap_eV": 6.08, "stable_charges": [2, 1, 0, -1, -2, -4], "transition_levels": [{"charges": "+2/+1", "above_valence_band_eV": 0.45, "below_conduction_band_eV": 5.64}, {"charges": "+1/0", "above_valence_band_eV": 1.78, "below_conduction_band_eV": 4.3}, {"charges": "0/-1", "above_valence_band_eV": 2.57, "below_conduction_band_eV": 3.51}, {"charges": "-1/-2", "above_valence_band_eV": 3.84, "below_conduction_band_eV": 2.25}, {"charges": "-2/-4", "above_valence_band_eV": 4.81, "below_conduction_band_eV": 1.27}], "capture_of_a_carrier": {"charge_before": 0, "captures": "electron", "zero_phonon_line_eV": 3.51, "relaxation_energy_eV": 1.01, "mean_phonon_energy_meV": 72, "huang_rhys_factor": 14.0, "classical_barrier_to_nonradiative_capture_eV": 1.56, "emission_peak_if_radiative_eV": 2.51, "emission_width_at_300_K_eV": 0.67}}, "ground_state": {"method": "r²SCAN", "program": "our DFT code", "energy_above_hull_meV_per_atom": 20, "magnetic_order": "none"}, "notes_on_the_results": {"notes": ["VASP then relaxed the perfect cell and nine of the defect's structures in HSE06, on the same lattice. The perfect cell's atoms moved by up to 0.01 Å, which gained 0.02 eV, and the defect's structures were given the same moves beforehand. The valence-band top is the perfect cell's highest level, moved by r²SCAN's step from its k-point to the true top, and the gap of 6.1 eV is HSE06's by our DFT code. These values leave out spin–orbit coupling, which narrows the ground state's gap by 0.05 eV.", "With r²SCAN, VASP also ran the states that are stable or nearly so in a larger supercell, of 192 atoms whose images lie 14.3 Å apart, but at a charge of +3, a carrier that was held in the first cell didn't stay localised there. So they all keep the first cell's energies, of which that state's is less sure than usual.", "As the Fermi level rises through the gap, the defect's charge goes from +2 to +1, then 0, then −1, then −2, then −4. (+2/+1) lies 0.45 eV above the valence-band top and 5.64 eV below the conduction-band bottom. (+1/0) lies 1.78 eV above the valence-band top and 4.30 eV below the conduction-band bottom. (0/−1) lies 2.57 eV above the valence-band top and 3.51 eV below the conduction-band bottom. (−1/−2) lies 3.84 eV above the valence-band top and 2.25 eV below the conduction-band bottom. (−2/−4) lies 4.81 eV above the valence-band top and 1.27 eV below the conduction-band bottom. It takes more than one electron at once (negative U), and there the charge −3 lies 0.26 eV higher.", "Counting from the valence-band top, the study from r²SCAN's energies, in the same gap, has (+4/+3) at 0.12 eV; (+3/+2) at 0.24 eV; (+2/+1) at 0.86 eV; (+1/0) at 2.10 eV; (0/−1) at 2.79 eV; (−1/−2) at 3.82 eV; (−2/−4) at 4.66 eV.", "At a charge of −2, it has 6 O at 2.08 to 2.29 Å, where Hf had 7 O at 2.03 to 2.25 Å (of which 1 O is now 2.99 Å away), and lies 0.4 Å off the site. At a charge of −1, with one unpaired electron and 88% of the atoms' spin on one Ru, it has 6 O at 2.01 to 2.18 Å, where Hf had 7 O at 2.03 to 2.25 Å (of which 1 O is now 2.78 Å away), and lies 0.3 Å off the site. At a charge of −4, it has 4 O at 2.02 to 2.12 Å, where Hf had 7 O at 2.03 to 2.25 Å (of which 3 O are now 2.94 to 3.44 Å away), and lies 1.0 Å off the site. At a charge of 0, with two unpaired electrons and 83% of the atoms' spin on one Ru, it has 6 O at 1.94 to 2.14 Å, where Hf had 7 O at 2.03 to 2.25 Å (of which 1 O is now 2.84 Å away), and lies 0.3 Å off the site. At a charge of +1, with three unpaired electrons and 76% of the atoms' spin on one Ru, it has 6 O at 1.89 to 2.04 Å, where Hf had 7 O at 2.03 to 2.25 Å (of which 1 O is now 2.88 Å away), and lies 0.3 Å off the site.", "The defect's own relaxation in HSE06 gained 0.26 eV at +4, 0.12 eV at +3, 0.05 eV at +2, 0.03 eV at +1, 0.02 eV at 0, 0.02 eV at −1, 0.02 eV at −2, 0.03 eV at −3 and 0.02 eV at −4.", "At a charge of 0 the defect can capture an electron from the conduction-band bottom, which frees 3.51 eV. The atoms then move, by 2.0 amu^½ Å in mass-weighted distance, and give 1.01 eV to phonons, so the emission peaks at 2.51 eV. Of that relaxation, 0.33 eV is the correction for the cell's size, mostly for the ions' polarisation beyond it. The motion and its forces are only those within the cell. By the forces that set off that motion, the phonons' mean energy is 72 meV, and so the Huang–Rhys factor is 14. That makes the band 0.63 eV wide at half its height in the cold, and 0.67 eV at 300 K. The two states' parabolas cross 1.6 eV up, which is the classical barrier to capture without light. Any error in HSE06's gap passes into these energies. Stiff modes rule the phonons' mean energy, so the Huang–Rhys factor is a lower bound. This isn't the light of a transition within Ru's own d or f shells, which wasn't calculated. In our one test, HSE06 put the emission of C in GaN 0.6 eV too low.", "At a charge of 0 at least one starting structure didn't settle, or rearranged the whole cell, and is left out. Where Ru has a partly filled d or f shell, its levels are less sure, since its starting structures and spins come from semilocal functionals, and a hybrid too can misplace such a shell.", "HSE06 often makes so wide a gap too narrow, by a few tenths of an eV or, in the widest, by over 2 eV, so levels may lie further from one edge or both than is given, and one just inside the true gap may be missed.", "The functionals r²SCAN and HSE06 agree that this defect can turn positive (a donor level) or negative (an acceptor level), but not on its charges: in r²SCAN it is stable at a charge of +4, +3, +2, +1, 0, −1, −2 and −4; in HSE06 at +2, +1, 0, −1, −2 and −4. A level counts here however deep it is, and needn't dope the crystal. The defect has no settled list of charges in DD-RSH-CAM. Of the levels that can be compared, (+2/+1) differs most: r²SCAN and HSE06 put it 14% and 7% of the way up their gaps, and differ by 7% of the gap. Levels that aren't settled in DD-RSH-CAM are left out of this comparison, and the functionals may differ more on those. These results aren't independent: each hybrid starts from r²SCAN's structures and spins and tries no other charge, and r²SCAN takes HSE06's band edges.", "Across a series of dopants on Hf's site in this crystal, r²SCAN, HSE06 and DD-RSH-CAM mostly agree on the trend of the levels that all three give as values. Among 10 dopants, 29 pairs of those levels have the same charges and lie at least 5% of the gap apart in some functional, and all three put 26 of these pairs in the same order. That leaves out any level that one of them doesn't settle, on which they may agree less. On whether a dopant can turn positive, negative, both or neither anywhere in the gap, they agree for 10 of the 10 whose stable charges all three give.", "The remaining notes are on the crystal's structure and ground state.", "The crystal lies 20 meV per atom above another structure of this formula, a measured one (COD 1528988) in space group P2_1/c."]}, "run_times": {"this_property": ["Our DFT code, r²SCAN single point (12 atoms, 96 k-points): 13 s on 4 vCPUs (AMD EPYC).", "Our DFT code, HSE06 single point with band energies (12 atoms, 36 k-points, bands at 10 k-points): 60 s on 16 vCPUs (AMD EPYC).", "Our DFT code, r²SCAN single point with band energies (12 atoms, 128 k-points, bands at 4 k-points): 17 s on 4 vCPUs (AMD EPYC).", "Our DFT code, r²SCAN DFPT Γ-point phonons, permittivity and Born charges with their ground state (12 atoms, 96 k-points, further k-points of its own for the field's response): 32 s on 16 vCPUs (AMD EPYC).", "pydefect, finite-size charge corrections, 99 runs: 2 to 4 s each on 4 vCPUs, summing to 3.8 min.", "Its runs, timed or not, include those on the perfect crystal, and the semilocal search for the defect's structures."]}}